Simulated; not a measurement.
{"formula": "AgZnGaTe3", "space_group": "Cm", "property": "surface energy and band edges", "of": {"face": "(2 0 -1)", "terminations": ["half a plane of Ag, with Te at 0.48 Å beneath it as cut", "half a plane of Ag, with Te at 1.52 Å beneath it as cut"]}, "method": {"name": "r²SCAN+rVV10 on a slab", "program": "dft"}, "notes": ["The cut leaves half of one plane on each side, and a face that ends in a whole plane can have very different values.", "The cut breaks 6.4 Ag–Te (2.75 to 2.77 Å) and 3.2 Zn–Te (2.66 Å) bonds per nm², for the two new faces together.", "The slab's two sides differ, so its energy and stress are their means, and any pair of numbers is in the order of the terminations.", "The slab is bare and stoichiometric. A learned potential (PET-OMat) chose its cut.", "The values leave out spin–orbit coupling.", "The remaining notes are on the crystal's structure and ground state.", "r²SCAN+rVV10 puts Cu's and Ag's filled d levels too high, so such a compound's gap is typically 0.6 to 1.1 eV too narrow, and can close.", "With spin–orbit coupling a gap in r²SCAN+rVV10 is usually too narrow, so it needn't be nearer the real one than the gap without."], "caution": "Some of these results are doubtful; see the notes after them.", "values": {"mean_surface_energy_J_per_m2": null, "ionisation_energy_eV": null, "electron_affinity_eV": null}, "structure": {"cell": {"a": 14.475, "b": 4.325, "c": 6.264, "beta": 115.54}, "sites": [["Ag", "2a", 0, 0, 0], ["Zn", "2a", 0.3327, 0, 0.3272], ["Ga", "2a", 0.6645, 0, 0.6748], ["Te", "2a", 0.1719, 0, 0.4286], ["Te", "2a", 0.4971, 0, 0.7254], ["Te", "2a", 0.8269, 0, 0.0819]], "relaxed_in": "r²SCAN+rVV10", "starting_structure": "a calculated one, made by putting other elements into a structure from the Materials Project or the Crystallography Open Database and relaxing it with the learned potential PET-OMat", "slab": {"atoms": 48, "thickness_A": 22.6, "surface_cell": {"a": 7.56, "b": 8.65, "gamma": 106.6}}}, "ground_state": {"method": "r²SCAN+rVV10", "program": "dft", "energy_above_hull_meV_per_atom": 17, "magnetic_order": "none"}, "notes_on_the_results": {"notes": ["As cut, the slab seems to have an electric field inside, from a polar cut or from charge that passes between its sides, and it wasn't relaxed. Another termination of this face needn't have one. Such a field tilts a slab's levels, and makes its energy depend on its thickness. So its figures are unreliable, and none is given as a value."], "on_the_method": {"known_error": "None applies, since it gives no value."}}, "run_times": {"this_property": ["The learned potential PET-OMat, first guess at the structure, which DFT may not use (6 atoms): 8 s on 4 vCPUs (AMD EPYC).", "The learned potential PET-OMat, screening and relaxations of candidate slabs, 4 runs (at most 128 atoms): from 44 s (1 face) to 4.1 min (15 faces) on 16 vCPUs, summing to 6.6 min.", "r²SCAN+rVV10 relaxation in a fixed cell, 5 runs (cell with vacuum): from 40 s (18 atoms, 18 k-points, 5 steps) to 96 s (48 atoms, 8 k-points, 6 steps) on 16 vCPUs (AMD EPYC), summing to 5.4 min.", "r²SCAN+rVV10 single point, 7 runs: from 16 s (6 atoms, 240 k-points) to 2.2 min (30 atoms, 15 k-points, cell with vacuum) on 4 vCPUs, summing to 6.3 min.", "r²SCAN+rVV10 single point, 14 runs: from 14 s (18 atoms, 35 k-points, cell with vacuum) to 4.3 min (48 atoms, 56 k-points, cell with vacuum) on 16 vCPUs (AMD EPYC), summing to 18 min.", "r²SCAN+rVV10 single point with band energies, 2 runs (cell with vacuum): 2.2 min (48 atoms, 15 k-points, bands at 17 k-points) and 3.0 min (24 atoms, 104 k-points, bands at 32 k-points) on 16 vCPUs (AMD EPYC).", "r²SCAN+rVV10 single point with band energies, 2 runs (6 atoms, bands at 1 k-point): 15 s (100 k-points) and 17 s (135 k-points) on 4 vCPUs (AMD EPYC).", "HSE06 single point with band energies (6 atoms, 100 k-points, bands at 3 k-points): 31 s on 16 vCPUs (AMD EPYC).", "HSE06 single point, 3 runs: from 50 s (6 atoms, 100 k-points) to 14 min (30 atoms, 6 k-points, cell with vacuum) on 16 vCPUs (AMD EPYC), summing to 27 min.", "Together these used 17 vCPU-hours.", "These runs were for 5 cuts of its faces together."]}}